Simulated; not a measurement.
{"title": "The residual resistivity of Ru2Al3 (Os2Al3 type) with vacancies on sites of Al, 6.0 for each 100 of all its sites, which is 10% of its Al sites", "composition, at.%": {"Al": 57.4, "Ru": 42.6}, "the perfect crystal": "Ru2Al3 (Os2Al3 type), I4/mmm (139)", "series": ["The residual resistivity of Ru2Al3 (Os2Al3 type) with vacancies on sites of Al", "The residual resistivity of Ru2Al3 (Os2Al3 type) with defects, about 6 for each 100 of all the crystal's sites", "The residual resistivity of aluminides with vacancies on sites of Al, about 6 for each 100 of all the crystal's sites"], "method": "The Kubo–Greenwood formula, summed by our own script on the levels and velocities of plane-wave PAW DFT in VASP 6.6.1, in r²SCAN, PBEsol and LDA, all on structures that PBEsol relaxed at 400 eV on 2×2×2 k-points. Each method has one self-consistent run on each cell, on 8 other inequivalent k-points, at 400 eV, with a Gaussian smearing of 0.1 eV and the PBE PAW datasets Al and Ru. The runs have no spin, and no moments were tried. A periodic cell conducts perfectly by itself, so each one's conductivity, as a mean over directions, was summed with an added scattering rate η of 0.1 to 0.5 eV (a Lorentzian's half width), and fitted to 1/(ρ + aη) + cη. The result is the cells' mean ρ, and the extrapolation is our own. The atoms are at rest, so it leaves out phonons, as well as grain boundaries, surfaces, spin–orbit coupling and localisation beyond the cell.", "structures found by": "Three supercells of different shapes each had 120 Al and 80 Ru sites. In each, 12 random Al atoms were taken out. Each cell was shaken and relaxed on the learned potential PET-MAD, and PBEsol then relaxed its atoms and its cell. The disorder is frozen in, and wasn't annealed. We didn't calculate whether the crystal would hold so much, or would hold it in this form, so a real film may instead have other defects, clusters or a second phase.", "our tests": "We compared about 680 of our results with about 3 defects for each 100 sites, in PBEsol, with the dilute limit by another method and program, which they needn't match exactly. In hosts with ample carriers, about 530 defects with no spin gave a median of 0.99 times that limit, with four fifths between 0.78 and 1.22 times, and all between 0.3 and 2.5. Another 70 weak scatterers, whose limit is under 5 µΩ·cm, gave 0.8 to 2.3 times, and 34 that were run with spin 0.2 to 1.9. In semimetals and other hosts with few carriers, 46 gave 0.1 to 3.3 times. That leaves out the cases that we call unresolved and ten whose guests lay in another place, and no larger amount was compared. The functionals share these errors, so their spread is no bound on them.", "lab check": "This method narrowly passed its lab check on crystals. r²SCAN (or PBEsol, for three with moments) was off by a factor of 1.32 on average, where our limit for passing is 1.35, against the measured residual resistivities of 21 crystals with 2 to 26% of vacancies or solutes. It gave 0.6 to 1.3 times the measured value, but 3.5 times for one nitride whose perfect crystal is unstable. It put in the right order all ten pairs that differ only in amount, and whose measured values differ by over 20%. None had interstitials or exchanged atoms, and none was of NiAl, TiN, Ru, Mo, Rh or Ir.", "results": {"r²SCAN": {"the residual resistivity, in µΩ·cm": 99.2, "the same from each cell alone, µΩ·cm": [106, 95.9, 95.8], "the same from η of 0.2 to 0.6 eV, µΩ·cm": 107, "the same for the perfect crystal, which should give zero, µΩ·cm": 1.3, "states at the Fermi level, per eV and atom": 0.46, "the perfect crystal's states there": 0.24}, "PBEsol": {"the residual resistivity, in µΩ·cm": 92.6, "the same from each cell alone, µΩ·cm": [101, 89.0, 87.8], "the same from η of 0.2 to 0.6 eV, µΩ·cm": 99.9, "the same for the perfect crystal, which should give zero, µΩ·cm": 1.5, "states at the Fermi level, per eV and atom": 0.51, "the perfect crystal's states there": 0.26}, "LDA": {"the residual resistivity, in µΩ·cm": 91.2, "the same from each cell alone, µΩ·cm": [99.5, 87.8, 86.4], "the same from η of 0.2 to 0.6 eV, µΩ·cm": 98.4, "the same for the perfect crystal, which should give zero, µΩ·cm": 1.5, "states at the Fermi level, per eV and atom": 0.51, "the perfect crystal's states there": 0.26}}, "the methods' range, as % of their mean": 8, "the resistivity over the number of defects for each 100 of all the sites, µΩ·cm": {"r²SCAN": 17, "PBEsol": 15, "LDA": 15}, "the relaxed cells, in PBEsol": {"density, g/cm³": 6.97, "the perfect crystal's density, g/cm³": 6.97, "swelling over the perfect crystal with as many sites, % by volume (unsure by 0.5 points or more)": -2.8, "the largest principal strain of any cell against the perfect crystal, at equal volumes, % (unsure by up to 2 points)": 0.5, "rms move of the atoms from their sites, Å": 0.13, "shortest and typical distance from an atom of the first element to the nearest of the second, Å": {"Ru–Ru": [2.36, 2.95], "Ru–Al": [2.41, 2.49], "Al–Al": [2.58, 2.67]}}, "the first cell": {"vectors, Å": [[12.179, -6.081, 0.033], [-6.122, -12.227, -0.008], [-0.034, 0.007, -14.109]], "atoms, Å": [["Al", 4.53, -16.79, -7.05], ["Al", 4.53, -16.8, -9.81], ["Al", 4.52, -16.8, -4.29], ["Al", -1.54, -13.72, -7.04], ["Al", -1.68, -13.58, -9.9], ["Al", -1.56, -13.77, -4.27], ["Al", 1.47, -13.72, -7.1], ["Al", 1.44, -13.73, -9.83], ["Al", 1.49, -13.75, -4.28], ["Al", 2.96, -15.27, -14.06], ["Al", 3.03, -15.27, -2.71], ["Al", 2.95, -15.29, -11.32], ["Al", 4.48, -13.78, -7.05], ["Al", 4.49, -13.74, -9.79], ["Al", 4.55, -13.72, -4.28], ["Al", 6.05, -15.25, -14.05], ["Al", 6.05, -15.24, -2.71], ["Al", 6.06, -15.26, -11.31], ["Al", 7.47, -13.82, -7.07], ["Al", 7.56, -13.66, -9.74], ["Al", 7.62, -13.69, -4.35], ["Al", -4.66, -10.72, -7.04], ["Al", -4.48, -10.77, -9.9], ["Al", -4.62, -10.71, -4.28], ["Al", -3.11, -12.15, -14.09], ["Al", -3.1, -12.25, -2.73], ["Al", -1.6, -10.72, -7.02], ["Al", -1.55, -10.63, -9.89], ["Al", -1.56, -10.69, -4.3], ["Al", -0.05, -12.17, -14.08], ["Al", -0.04, -12.22, -2.72], ["Al", -0.06, -12.16, -11.38], ["Al", 1.54, -10.73, -7.08], ["Al", 1.38, -10.48, -9.78], ["Al", 1.5, -10.68, -4.3], ["Al", 2.93, -12.18, -14.06], ["Al", 3.03, -12.21, -2.74], ["Al", 3.03, -12.05, -11.25], ["Al", 4.48, -10.75, -7.07], ["Al", 4.57, -10.66, -4.35], ["Al", 6.05, -12.19, -14.08], ["Al", 6.13, -12.15, -2.78], ["Al", 5.92, -12.04, -11.2], ["Al", 7.4, -10.53, -9.44], ["Al", 7.74, -10.63, -4.6], ["Al", -3.12, -9.12, -14.1], ["Al", -3.06, -9.13, -2.78], ["Al", -3.09, -9.1, -11.35], ["Al", -1.55, -7.61, -9.71], ["Al", -1.55, -7.61, -4.51], ["Al", -0.1, -9.17, -14.07], ["Al", -0.06, -9.14, -2.79], ["Al", 1.58, -7.61, -7.03], ["Al", 1.47, -7.7, -9.91], ["Al", 1.47, -7.59, -4.35], ["Al", 3.01, -9.14, -0.05], ["Al", 3.05, -9.13, -2.81], ["Al", 3.17, -9.17, -11.23], ["Al", 4.61, -7.67, -4.49], ["Al", 6.05, -9.09, -14.08], ["Al", 6.12, -9.19, -2.77], ["Al", 5.85, -9.1, -11.21], ["Al", 7.56, -7.52, -7.07], ["Al", 7.56, -7.63, -9.78], ["Al", 7.55, -7.65, -4.35], ["Al", 9.02, -9.14, -14.01], ["Al", 9.22, -9.09, -2.8], ["Al", 9.06, -9.22, -11.23], ["Al", 10.79, -7.56, -7.09], ["Al", 10.63, -7.68, -9.77], ["Al", 9.09, -12.18, -14.02], ["Al", 9.13, -12.15, -2.67], ["Al", 9.09, -12.11, -11.27], ["Al", -1.53, -4.59, -9.57], ["Al", -1.61, -4.64, -4.53], ["Al", -0.03, -6.1, -14.09], ["Al", -0.08, -6.07, -2.78], ["Al", -0.02, -6.07, -11.32], ["Al", 1.58, -4.56, -7.1], ["Al", 1.82, -4.84, -9.85], ["Al", 1.5, -4.57, -4.32], ["Al", 2.88, -6.23, -0.01], ["Al", 3.06, -6.11, -2.79], ["Al", 4.56, -4.5, -7.03], ["Al", 4.55, -4.55, -4.31], ["Al", 6.12, -6.18, -14.09], ["Al", 6.06, -6.1, -2.76], ["Al", 5.71, -6.04, -11.22], ["Al", 7.58, -4.55, -7.06], ["Al", 7.44, -4.62, -9.76], ["Al", 7.64, -4.61, -4.28], ["Al", 9.04, -6.09, -14.02], ["Al", 9.24, -6.21, -2.77], ["Al", 9.08, -6.09, -11.28], ["Al", 0.09, -3.09, -14.03], ["Al", -0.15, -3.0, -2.81], ["Al", 0.09, -3.12, -11.28], ["Al", 1.53, -1.55, -7.07], ["Al", 1.66, -1.47, -9.87], ["Al", 1.48, -1.57, -4.29], ["Al", 3.05, -3.05, -2.62], ["Al", 3.14, -3.18, -11.32], ["Al", -0.05, -15.19, -14.06], ["Al", 6.08, -3.07, -2.69], ["Al", 5.88, -3.1, -11.31], ["Al", -6.11, -12.22, -14.07], ["Al", 12.09, -6.19, -2.74], ["Al", 0.03, -0.05, -11.37], ["Ru", 4.49, -16.8, -12.57], ["Ru", 4.53, -16.82, -1.45], ["Ru", -1.69, -13.69, -12.59], ["Ru", -1.55, -13.73, -1.44], ["Ru", 1.45, -13.72, -12.54], ["Ru", 1.5, -13.74, -1.46], ["Ru", 3.01, -15.27, -5.55], ["Ru", 2.96, -15.29, -8.56], ["Ru", 4.49, -13.69, -12.55], ["Ru", 4.55, -13.72, -1.46], ["Ru", 6.03, -15.27, -5.53], ["Ru", 6.05, -15.29, -8.57], ["Ru", 7.54, -13.65, -12.52], ["Ru", 7.59, -13.7, -1.46], ["Ru", -4.59, -10.69, -12.59], ["Ru", -4.62, -10.69, -1.52], ["Ru", -3.1, -12.25, -5.5], ["Ru", -3.09, -12.2, -8.4], ["Ru", -1.61, -10.66, -12.59], ["Ru", -1.56, -10.67, -1.51], ["Ru", -0.03, -12.23, -5.55], ["Ru", -0.08, -12.15, -8.58], ["Ru", 1.47, -10.55, -12.55], ["Ru", 1.49, -10.67, -1.51], ["Ru", 3.01, -12.24, -5.55], ["Ru", 2.99, -12.16, -8.6], ["Ru", 4.51, -10.63, -12.74], ["Ru", 4.56, -10.67, -1.53], ["Ru", 6.07, -12.22, -5.56], ["Ru", 5.95, -12.22, -8.5], ["Ru", 7.49, -10.63, -12.52], ["Ru", 7.63, -10.65, -1.44], ["Ru", -3.1, -9.19, -5.58], ["Ru", -3.08, -9.19, -8.57], ["Ru", -1.54, -7.62, -12.57], ["Ru", -1.55, -7.61, -1.46], ["Ru", 0.0, -9.2, -5.61], ["Ru", -0.09, -9.08, -8.27], ["Ru", 1.43, -7.78, -12.53], ["Ru", 1.47, -7.64, -1.56], ["Ru", 3.02, -9.18, -5.6], ["Ru", 3.27, -8.96, -8.59], ["Ru", 4.43, -7.57, -12.68], ["Ru", 4.57, -7.64, -1.51], ["Ru", 6.13, -9.21, -5.81], ["Ru", 5.62, -8.79, -8.47], ["Ru", 7.5, -7.62, -12.46], ["Ru", 7.63, -7.64, -1.51], ["Ru", 9.31, -8.9, -5.57], ["Ru", 9.08, -9.13, -8.36], ["Ru", 10.62, -7.66, -12.48], ["Ru", 10.64, -7.64, -1.23], ["Ru", -3.03, -6.18, -5.95], ["Ru", 9.05, -12.14, -8.3], ["Ru", -1.55, -4.56, -12.59], ["Ru", -1.54, -4.55, -1.45], ["Ru", 0.0, -6.07, -5.67], ["Ru", 0.12, -6.16, -8.58], ["Ru", 1.62, -4.65, -12.57], ["Ru", 1.47, -4.59, -1.53], ["Ru", 3.05, -6.07, -5.61], ["Ru", 3.35, -6.37, -8.44], ["Ru", 4.4, -4.6, -12.93], ["Ru", 4.57, -4.6, -1.39], ["Ru", 6.1, -6.05, -5.6], ["Ru", 5.73, -6.27, -8.56], ["Ru", 7.47, -4.58, -12.52], ["Ru", 7.63, -4.6, -1.48], ["Ru", 9.17, -6.15, -5.56], ["Ru", 9.09, -6.07, -8.54], ["Ru", -0.06, -3.06, -5.6], ["Ru", 0.13, -3.08, -8.61], ["Ru", 1.66, -1.54, -12.59], ["Ru", 1.46, -1.54, -1.49], ["Ru", 3.04, -3.03, -5.57], ["Ru", 3.14, -3.07, -8.61], ["Ru", -0.02, -15.26, -5.56], ["Ru", 5.99, -3.01, -8.57], ["Ru", 12.15, -6.11, -5.5], ["Ru", -6.08, -12.23, -8.62]]}, "run_times": ["relaxations with the learned potential PET-MAD, and not DFT, 4 runs (188 to 200 atoms): 22 to 36 s each on 4 vCPUs (AMD EPYC, Intel Xeon).", "PBEsol relaxation, in VASP, 4 runs (188 to 200 atoms): 386 to 2,243 s each on 32 vCPUs (AMD EPYC, Intel Xeon).", "r²SCAN single point with optical matrix elements, in VASP, 6 runs (188 to 200 atoms): 910 to 2,083 s each on 32 vCPUs (AMD EPYC, Intel Xeon).", "PBEsol single point with optical matrix elements, in VASP, 6 runs (188 to 200 atoms): 976 to 1,471 s each on 32 vCPUs (AMD EPYC).", "LDA single point with optical matrix elements, in VASP, 6 runs (188 to 200 atoms): 733 to 1,466 s each on 32 vCPUs (AMD EPYC, Intel Xeon)."]}